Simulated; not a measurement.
{"formula": "Y4CNS2", "space_group": "P-3m1", "property": "optical response and colour of a metal", "method": {"name": "r²SCAN", "program": "dft", "known_error": "In our tests on 21 metals, its reflectance near 633 nm missed the measured one by 4 percentage points in the median, but by 19 to 28 in copper, TiN and AuAl₂, and in an earlier test by 38 in VN."}, "notes": ["The spectrum is that of independent particles, without local fields or spin–orbit coupling. The free electrons' damping isn't calculated, but taken as 0.1 eV. The transitions between bands are smeared by 0.1 eV, and their lifetimes, which would smooth peaks and dips, are left out.", "A reflectance is a flat surface's at normal incidence, and the colour is that of its mirror reflection in daylight. They and ε are means over polarisations. The film is free-standing and has that mean ε, and the sunlight is AM1.5G. The sphere is far smaller than the wavelength, and a value for a range is a mean over photon energy.", "The lowest plasmon is taken as the first energy at which ε₁ rises through zero with an ε₂ under 2, or under 5 if that zero is sharp. The strongest peak of energy loss can lie far higher."], "values": {"unscreened_plasma_energy_of_free_electrons_eV": 3.1, "least_unscreened_plasma_energy_over_polarisations_eV": 1.09, "polarisation_of_plasmon_and_onset": "across c", "lowest_plasmon_eV": 1.19, "interband_onset_eV": 0.54, "width_of_clear_window_above_plasmon_eV": 0.1, "reflectance_percent": {"450 nm": 29, "550 nm": 28, "633 nm": 26, "650 nm": 26}, "permittivity_at_633_nm": {"ε1": 7.8, "ε2": 4.5}, "interband_ε2": {"0.5 eV": 6.8, "0.75 eV": 5.1, "1 eV": 0.06, "1.25 eV": 0.42, "1.5 eV": 2.2, "2 eV": 4.5, "3 eV": 4.6, "5 eV": 4.5}, "colour_CIELAB": {"L*": 59, "a*": -1, "b*": -1, "C*": 1}, "sunlight_absorbed_by_an_opaque_piece_percent": 67, "daylight_through_a_10_nm_film_percent": 53, "width_of_hyperbolic_range_eV": 0.22, "absorption_of_a_small_sphere_in_water_um2_per_um3": {"400 to 700 nm": 12, "700 to 1350 nm": 12}, "mean_interband_ε2_from_800_to_2500_nm": 3.3}, "structure": {"cell": {"a": 3.662, "c": 12.767}, "sites": [["Y", "2d", "1/3", "2/3", 0.1045], ["Y", "2d", "1/3", "2/3", 0.3977], ["C", "1a", 0, 0, 0], ["N", "1b", 0, 0, 0.5], ["S", "2d", "1/3", "2/3", 0.7442]], "relaxed_in": "r²SCAN", "starting_structure": "a calculated one from the Open Quantum Materials Database"}, "ground_state": {"method": "r²SCAN", "program": "dft", "energy_above_hull_meV_per_atom": 60, "magnetic_order": "none"}, "notes_on_the_results": {"notes": ["The free electrons' plasma energy is 3.10 eV (3.7 across c and 1.1 along c). The plasmon is given for light polarised across c, where the crystal conducts best. With the transitions between bands, the lowest plasmon lies at 1.19 eV, where that polarisation's ε₁ rises through zero and ε₂, with the free electrons' part, is 1.0. By axis, the lowest plasmons are: 1.19 eV across c and 0.90 eV (a zero at 0.22 eV is too damped) along c.", "Up to 8 eV, the mean ε₂ of the transitions between bands has local peaks of 13 at 0.6 eV, 7.6 at 2.6 eV, 5.5 at 4.3 eV and 7.9 at 6.3 eV. For light polarised across c, the ε₂ of the transitions between bands first reaches 1 at 0.54 eV. It stays under 1 from the plasmon up to 1.28 eV, which is a clear window of 0.10 eV, less than the transitions are smeared by.", "At 633 nm, by axis, ε is 4.6 + 4.0i across c and 14 + 5.4i along c. Depending on the polarisation, it reflects 21% across c and 36% along c, a contrast of 15 points.", "Between 0.5 and 5 eV, a small sphere of it in water absorbs with its most prominent peak at 1.06 eV, where its cross-section for each volume is 65 μm² per μm³ and ε is −3.5 + 1.2i for the polarisation that absorbs most. The sphere's plasmon needs ε₁ near −3.5 and a small ε₂.", "From 0.3 eV, the lowest energy that is looked at, to 0.52 eV the crystal is hyperbolic: ε₁ is negative for one polarisation and positive for another, and in both larger in size than ε₂. The loss matters least at 0.43 eV, where ε is −61 + 17i across c and 26 + 6.7i along c. Its upper end is set by the positive ε₁, and just beyond it ε is 27 + 28i along c. The next widest such range is from 0.92 to 1.14 eV."]}, "run_times": {"this_property": ["r²SCAN single point with independent-particle optics (8 atoms, 576 k-points, 98 bands, k·p interpolation between the k-points): 69 s on 4 vCPUs (Intel Xeon)."]}}